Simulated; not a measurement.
{"material": "amorphous Mg₀.₅Ta₀.₅O₁.₀₇N₀.₄₆ on GaN", "family": "amorphous insulators on GaN and silicon carbide", "design": {"channel": "GaN", "host": "Ta", "guest": "Mg", "share": 0.5, "nitrogen": 0.3}, "what": "one periodic stack of amorphous Mg₀.₅Ta₀.₅O₁.₀₇N₀.₄₆ and GaN(0001), with two interfaces", "formula": "Ga120Mg24Ta24H18N144O57", "method": "Quenched from the melt with the learned potential PET-MAD, and partly relaxed in r²SCAN with the channel's inner planes held. The barriers use this stack's line-up, HSE06 edges for the channel, and dielectric-dependent PBE0 edges for the vibrating glass. The channel is two mirrored halves, whose backs are capped with hydrogen and face each other across a gap.", "check_against_measurements": {"summary": "Barriers for holes were compared with 18 photoemission values from three groups, mostly of simple oxides on GaN. A change of insulator within one group's values was 0.63 eV off, against 1.03 eV for predicting no change, but among the metal oxides alone it was hardly better than predicting no change. Barriers for electrons failed the same check (1.6 eV off, no better than no change), and oxynitrides, the interface's own dipole and the other properties are unchecked.", "properties": {"barrier for holes": {"bar": "missed, with an error in a change of 0.63 eV, where 0.5 was allowed and predicting no change gives 1.03", "least_change_taken_as_resolved": "0.65 eV"}}, "failed": {"barrier for electrons": "an error in a change of 1.63 eV, against a bar of 0.50 and 1.60 for predicting no change"}}, "known_limit": "Against 12 measured cases on GaN and SiC, ten of this method's conduction edges were within about 0.8 eV, as often high as low. MgO's was about 3 eV too low, and that of an oxide of Al and Ti 1.5 eV too high. So a change in the barrier for electrons between insulators was no better than predicting none.", "caveats": ["By our own rule, a cell is partly crystallised if its cations' strongest Bragg peak is over half a perfect crystal's. Glassy ones have 0.15 to 0.4 of it, and some lie between.", "The hybrid's gaps of these glasses can miss those of real films by about 2 eV either way. Silica's is 9.9 eV against a measured 8.9 (Afanas'ev and Stesmans, 2000), and MgO's barriers on GaN are 2.3 eV for holes and 0.1 for electrons, against a measured 1.2 and 2.8 (Supardan and colleagues, 2019)."], "why_null": "On GaN, this method put the conduction edge about 3 eV too low for MgO, and 1.5 eV too high for an oxide of Al and Ti, so it gives no barrier for electrons for insulators like those.", "against_photoemission": "This very pair wasn't compared. In the check's MgO on GaN, the insulator's conduction edge over the channel's valence edge is 2.91 eV below one group's measured value, and the barrier for holes is 1.12 eV above one group's measured value. In the check's Ta₂O₅ on GaN, the insulator's conduction edge over the channel's valence edge is 0.78 eV above one group's measured value, and the barrier for holes is 0.44 eV above one group's measured value. Nitrogen moves the valence edge, and this design may miss by another amount.", "quench_ps": 13.8, "partly_crystallised": false, "strongest_bragg_peak_of_the_cations": 0.294, "barriers_ev": {"electrons": null, "holes": 0.002}, "r2scan_gap_at_one_k_point_ev": 1.879, "largest_force_left_ev_angstrom": 0.266, "structure_from_learned_potential": {"lattice_angstrom": [[9.567, 5.524, 0.0], [-9.567, 5.524, 0.0], [0.0, 0.0, 46.551]], "sites_fractional": [["Ga", 0.0021, 0.5042, 0.6007], ["Ga", 0.1648, 0.8364, 0.6014], ["Ga", 0.0008, 0.0032, 0.6026], ["Ga", 0.165, 0.3355, 0.6042], ["Ga", 0.3343, 0.6719, 0.6039], ["Ga", 0.3314, 0.1675, 0.6009], ["Ga", 0.4991, 0.5035, 0.6001], ["Ga", 0.6679, 0.8373, 0.603], ["Ga", 0.496, 0.9959, 0.6065], ["Ga", 0.6682, 0.3343, 0.5999], ["Ga", 0.8358, 0.6713, 0.6028], ["Ga", 0.8339, 0.1685, 0.6027], ["N", 0.1697, 0.6725, 0.5886], ["N", 0.3354, 0.0014, 0.5894], ["N", 0.1667, 0.1711, 0.5887], ["N", 0.3306, 0.5018, 0.5896], ["N", 0.5009, 0.8352, 0.5893], ["N", 0.4991, 0.3356, 0.5882], ["N", 0.6678, 0.67, 0.5892], ["N", 0.834, 0.0021, 0.5887], ["N", 0.6628, 0.1624, 0.5894], ["N", 0.8335, 0.5049, 0.5879], ["N", 0.9996, 0.8371, 0.5881], ["N", 1.0, 0.3342, 0.5885], ["Ga", 0.1677, 0.6676, 0.5467], ["Ga", 0.3347, 0.9999, 0.5471], ["Ga", 0.1662, 0.1676, 0.5469], ["Ga", 0.3318, 0.5, 0.5472], ["Ga", 0.5001, 0.8339, 0.5475], ["Ga", 0.4998, 0.3334, 0.5462], ["Ga", 0.6676, 0.6678, 0.5469], ["Ga", 0.8334, 0.0003, 0.547], ["Ga", 0.6657, 0.1646, 0.5473], ["Ga", 0.8337, 0.5013, 0.5464], ["Ga", 0.9999, 0.8339, 0.5466], ["Ga", 0.0, 0.3328, 0.5468], ["N", 0.0, 0.5, 0.5332], ["N", 0.1667, 0.8333, 0.5332], ["N", 0.0, 0.0, 0.5332], ["N", 0.1667, 0.3333, 0.5332], ["N", 0.3333, 0.6667, 0.5332], ["N", 0.3333, 0.1667, 0.5332], ["N", 0.5, 0.5, 0.5332], ["N", 0.6667, 0.8333, 0.5332], ["N", 0.5, 0.0, 0.5332], ["N", 0.6667, 0.3333, 0.5332], ["N", 0.8333, 0.6667, 0.5332], ["N", 0.8333, 0.1667, 0.5332], ["Ga", 0.0, 0.5, 0.4911], ["Ga", 0.1667, 0.8333, 0.4911], ["Ga", 0.0, 0.0, 0.4911], ["Ga", 0.1667, 0.3333, 0.4911], ["Ga", 0.3333, 0.6667, 0.4911], ["Ga", 0.3333, 0.1667, 0.4911], ["Ga", 0.5, 0.5, 0.4911], ["Ga", 0.6667, 0.8333, 0.4911], ["Ga", 0.5, 0.0, 0.4911], ["Ga", 0.6667, 0.3333, 0.4911], ["Ga", 0.8333, 0.6667, 0.4911], ["Ga", 0.8333, 0.1667, 0.4911], ["N", 0.1667, 0.6667, 0.4774], ["N", 0.3333, 1.0, 0.4774], ["N", 0.1667, 0.1667, 0.4774], ["N", 0.3333, 0.5, 0.4774], ["N", 0.5, 0.8333, 0.4774], ["N", 0.5, 0.3333, 0.4774], ["N", 0.6667, 0.6667, 0.4774], ["N", 0.8333, 1.0, 0.4774], ["N", 0.6667, 0.1667, 0.4774], ["N", 0.8333, 0.5, 0.4774], ["N", 0.0, 0.8333, 0.4774], ["N", 1.0, 0.3333, 0.4774], ["Ga", 0.1667, 0.6667, 0.4354], ["Ga", 0.3333, 1.0, 0.4354], ["Ga", 0.1667, 0.1667, 0.4354], ["Ga", 0.3333, 0.5, 0.4354], ["Ga", 0.5, 0.8333, 0.4354], ["Ga", 0.5, 0.3333, 0.4354], ["Ga", 0.6667, 0.6667, 0.4354], ["Ga", 0.8333, 1.0, 0.4354], ["Ga", 0.6667, 0.1667, 0.4354], ["Ga", 0.8333, 0.5, 0.4354], ["Ga", 0.0, 0.8333, 0.4354], ["Ga", 1.0, 0.3333, 0.4354], ["N", 0.0, 0.5, 0.4216], ["N", 0.1667, 0.8333, 0.4216], ["N", 0.0, 0.0, 0.4216], ["N", 0.1667, 0.3333, 0.4216], ["N", 0.3333, 0.6667, 0.4216], ["N", 0.3333, 0.1667, 0.4216], ["N", 0.5, 0.5, 0.4216], ["N", 0.6667, 0.8333, 0.4216], ["N", 0.5, 0.0, 0.4216], ["N", 0.6667, 0.3333, 0.4216], ["N", 0.8333, 0.6667, 0.4216], ["N", 0.8333, 0.1667, 0.4216], ["Ga", 0.0, 0.5, 0.3796], ["Ga", 0.1667, 0.8333, 0.3796], ["Ga", 0.0, 0.0, 0.3796], ["Ga", 0.1667, 0.3333, 0.3796], ["Ga", 0.3333, 0.6667, 0.3796], ["Ga", 0.3333, 0.1667, 0.3796], ["Ga", 0.5, 0.5, 0.3796], ["Ga", 0.6667, 0.8333, 0.3796], ["Ga", 0.5, 0.0, 0.3796], ["Ga", 0.6667, 0.3333, 0.3796], ["Ga", 0.8333, 0.6667, 0.3796], ["Ga", 0.8333, 0.1667, 0.3796], ["N", 0.1667, 0.6667, 0.3658], ["N", 0.3333, 1.0, 0.3658], ["N", 0.1667, 0.1667, 0.3658], ["N", 0.3333, 0.5, 0.3658], ["N", 0.5, 0.8333, 0.3658], ["N", 0.5, 0.3333, 0.3658], ["N", 0.6667, 0.6667, 0.3658], ["N", 0.8333, 1.0, 0.3658], ["N", 0.6667, 0.1667, 0.3658], ["N", 0.8333, 0.5, 0.3658], ["N", 0.0, 0.8333, 0.3658], ["N", 1.0, 0.3333, 0.3658], ["H", 0.3333, 1.0, 0.3439], ["H", 0.1667, 0.1667, 0.3439], ["H", 0.3333, 0.5, 0.3439], ["H", 0.5, 0.8333, 0.3439], ["H", 0.6667, 0.6667, 0.3439], ["H", 0.6667, 0.1667, 0.3439], ["H", 0.8333, 0.5, 0.3439], ["H", 0.0, 0.8333, 0.3439], ["H", 1.0, 0.3333, 0.3439], ["Ga", 0.003, 0.5017, 0.9994], ["Ga", 0.1694, 0.8336, 0.9981], ["Ga", 0.001, 0.9989, 0.0004], ["Ga", 0.1691, 0.336, 0.0018], ["Ga", 0.3348, 0.6639, 0.9998], ["Ga", 0.3368, 0.1663, 0.0075], ["Ga", 0.5006, 0.4976, 0.0014], ["Ga", 0.6711, 0.8361, 0.0003], ["Ga", 0.5017, 0.9959, 0.998], ["Ga", 0.6735, 0.3329, 0.0007], ["Ga", 0.835, 0.6665, 0.9987], ["Ga", 0.8371, 0.1664, 0.0017], ["N", 0.17, 0.6683, 0.0132], ["N", 0.3371, 0.9991, 0.0136], ["N", 0.1692, 0.1672, 0.0137], ["N", 0.3358, 0.5, 0.015], ["N", 0.5011, 0.8315, 0.0133], ["N", 0.5055, 0.3324, 0.0143], ["N", 0.6678, 0.6662, 0.013], ["N", 0.8367, 0.9997, 0.0151], ["N", 0.6662, 0.1625, 0.0135], ["N", 0.8362, 0.5011, 0.0142], ["N", 0.0027, 0.8327, 0.0134], ["N", 0.0025, 0.3355, 0.0149], ["Ga", 0.1669, 0.6665, 0.0553], ["Ga", 0.3338, 0.9974, 0.0563], ["Ga", 0.1651, 0.1665, 0.0567], ["Ga", 0.3337, 0.5008, 0.0564], ["Ga", 0.5002, 0.833, 0.0554], ["Ga", 0.5026, 0.3349, 0.0569], ["Ga", 0.6678, 0.6673, 0.0555], ["Ga", 0.8335, 0.9998, 0.0564], ["Ga", 0.6662, 0.1656, 0.0556], ["Ga", 0.8345, 0.5008, 0.0557], ["Ga", 0.0003, 0.8326, 0.0553], ["Ga", 1.0, 0.3343, 0.0562], ["N", 0.0, 0.5, 0.0695], ["N", 0.1667, 0.8333, 0.0695], ["N", 0.0, 0.0, 0.0695], ["N", 0.1667, 0.3333, 0.0695], ["N", 0.3333, 0.6667, 0.0695], ["N", 0.3333, 0.1667, 0.0695], ["N", 0.5, 0.5, 0.0695], ["N", 0.6667, 0.8333, 0.0695], ["N", 0.5, 0.0, 0.0695], ["N", 0.6667, 0.3333, 0.0695], ["N", 0.8333, 0.6667, 0.0695], ["N", 0.8333, 0.1667, 0.0695], ["Ga", 0.0, 0.5, 0.1116], ["Ga", 0.1667, 0.8333, 0.1116], ["Ga", 0.0, 0.0, 0.1116], ["Ga", 0.1667, 0.3333, 0.1116], ["Ga", 0.3333, 0.6667, 0.1116], ["Ga", 0.3333, 0.1667, 0.1116], ["Ga", 0.5, 0.5, 0.1116], ["Ga", 0.6667, 0.8333, 0.1116], ["Ga", 0.5, 0.0, 0.1116], ["Ga", 0.6667, 0.3333, 0.1116], ["Ga", 0.8333, 0.6667, 0.1116], ["Ga", 0.8333, 0.1667, 0.1116], ["N", 0.1667, 0.6667, 0.1253], ["N", 0.3333, 1.0, 0.1253], ["N", 0.1667, 0.1667, 0.1253], ["N", 0.3333, 0.5, 0.1253], ["N", 0.5, 0.8333, 0.1253], ["N", 0.5, 0.3333, 0.1253], ["N", 0.6667, 0.6667, 0.1253], ["N", 0.8333, 1.0, 0.1253], ["N", 0.6667, 0.1667, 0.1253], ["N", 0.8333, 0.5, 0.1253], ["N", 0.0, 0.8333, 0.1253], ["N", 1.0, 0.3333, 0.1253], ["Ga", 0.1667, 0.6667, 0.1674], ["Ga", 0.3333, 1.0, 0.1674], ["Ga", 0.1667, 0.1667, 0.1674], ["Ga", 0.3333, 0.5, 0.1674], ["Ga", 0.5, 0.8333, 0.1674], ["Ga", 0.5, 0.3333, 0.1674], ["Ga", 0.6667, 0.6667, 0.1674], ["Ga", 0.8333, 1.0, 0.1674], ["Ga", 0.6667, 0.1667, 0.1674], ["Ga", 0.8333, 0.5, 0.1674], ["Ga", 0.0, 0.8333, 0.1674], ["Ga", 1.0, 0.3333, 0.1674], ["N", 0.0, 0.5, 0.1811], ["N", 0.1667, 0.8333, 0.1811], ["N", 0.0, 0.0, 0.1811], ["N", 0.1667, 0.3333, 0.1811], ["N", 0.3333, 0.6667, 0.1811], ["N", 0.3333, 0.1667, 0.1811], ["N", 0.5, 0.5, 0.1811], ["N", 0.6667, 0.8333, 0.1811], ["N", 0.5, 0.0, 0.1811], ["N", 0.6667, 0.3333, 0.1811], ["N", 0.8333, 0.6667, 0.1811], ["N", 0.8333, 0.1667, 0.1811], ["Ga", 0.0, 0.5, 0.2232], ["Ga", 0.1667, 0.8333, 0.2232], ["Ga", 0.0, 0.0, 0.2232], ["Ga", 0.1667, 0.3333, 0.2232], ["Ga", 0.3333, 0.6667, 0.2232], ["Ga", 0.3333, 0.1667, 0.2232], ["Ga", 0.5, 0.5, 0.2232], ["Ga", 0.6667, 0.8333, 0.2232], ["Ga", 0.5, 0.0, 0.2232], ["Ga", 0.6667, 0.3333, 0.2232], ["Ga", 0.8333, 0.6667, 0.2232], ["Ga", 0.8333, 0.1667, 0.2232], ["N", 0.1667, 0.6667, 0.2369], ["N", 0.3333, 1.0, 0.2369], ["N", 0.1667, 0.1667, 0.2369], ["N", 0.3333, 0.5, 0.2369], ["N", 0.5, 0.8333, 0.2369], ["N", 0.5, 0.3333, 0.2369], ["N", 0.6667, 0.6667, 0.2369], ["N", 0.8333, 1.0, 0.2369], ["N", 0.6667, 0.1667, 0.2369], ["N", 0.8333, 0.5, 0.2369], ["N", 0.0, 0.8333, 0.2369], ["N", 1.0, 0.3333, 0.2369], ["H", 0.3333, 1.0, 0.2588], ["H", 0.1667, 0.1667, 0.2588], ["H", 0.3333, 0.5, 0.2588], ["H", 0.5, 0.8333, 0.2588], ["H", 0.6667, 0.6667, 0.2588], ["H", 0.6667, 0.1667, 0.2588], ["H", 0.8333, 0.5, 0.2588], ["H", 0.0, 0.8333, 0.2588], ["H", 1.0, 0.3333, 0.2588], ["O", 0.3251, 0.6396, 0.8134], ["O", 0.3449, 0.3963, 0.8039], ["N", 0.0432, 0.3425, 0.7939], ["O", 0.4986, 0.9853, 0.9581], ["Mg", 0.6475, 0.1608, 0.9377], ["O", 0.3409, 0.6659, 0.6433], ["O", 0.6529, 0.7614, 0.8191], ["N", 0.7453, 0.3834, 0.7446], ["N", 0.0145, 0.0231, 0.6433], ["O", 0.4594, 0.1411, 0.9224], ["O", 0.2912, 0.5303, 0.754], ["Ta", 0.8363, 0.1674, 0.8827], ["Mg", 0.323, 0.0542, 0.7779], ["O", 0.8283, 0.6867, 0.8002], ["Mg", 0.7299, 0.7714, 0.7744], ["N", 0.8241, 0.1637, 0.7456], ["Mg", 0.1783, 0.6502, 0.9357], ["Ta", 0.0468, 0.9965, 0.7256], ["O", 0.6935, 0.1341, 0.8064], ["Mg", 0.4812, 0.3012, 0.9005], ["O", 0.1644, 0.9558, 0.7459], ["Mg", 0.1674, 0.5147, 0.6646], ["N", 0.8497, 0.4806, 0.6913], ["O", 0.3452, 0.8125, 0.7265], ["Mg", 0.0038, 0.8424, 0.9401], ["O", 0.5217, 0.3346, 0.6959], ["O", 0.3463, 0.8118, 0.9142], ["O", 0.1457, 0.1335, 0.6919], ["O", 0.3215, 0.5063, 0.8629], ["N", 0.8529, 0.0064, 0.6897], ["N", 0.6809, 0.8438, 0.6446], ["O", 0.4937, 0.9525, 0.8418], ["O", 0.147, 0.3342, 0.6448], ["O", 0.3319, 0.3548, 0.9087], ["O", 0.3398, 0.6504, 0.9599], ["O", 0.1814, 0.4794, 0.9156], ["N", 0.8365, 0.1702, 0.6446], ["Mg", 0.8803, 0.3175, 0.8229], ["Ta", 0.0408, 0.7668, 0.8734], ["Ta", 0.7344, 0.642, 0.8371], ["N", 0.71, 0.0152, 0.9089], ["Ta", 0.8271, 0.3083, 0.7198], ["O", 0.3158, 0.8741, 0.7845], ["O", 0.8744, 0.9048, 0.7434], ["Mg", 0.4316, 0.6863, 0.7333], ["N", 0.1837, 0.2155, 0.8529], ["O", 0.0156, 0.3533, 0.8632], ["O", 0.0127, 0.6326, 0.7605], ["Ta", 0.0287, 0.0456, 0.8324], ["Ta", 0.3162, 0.9507, 0.9278], ["O", 0.3242, 0.9941, 0.6887], ["O", 0.6941, 0.3368, 0.961], ["O", 0.8457, 0.3275, 0.9143], ["O", 0.5913, 0.8293, 0.7566], ["Ta", 0.3612, 0.2569, 0.8302], ["Ta", 0.8243, 0.8284, 0.6686], ["Mg", 0.8143, 0.4358, 0.8808], ["Mg", 0.4923, 0.1444, 0.7111], ["Mg", 0.5127, 0.8241, 0.9366], ["Mg", 0.6472, 0.2356, 0.7766], ["Ta", 0.1933, 0.0151, 0.6643], ["N", 0.8589, 0.1705, 0.9615], ["O", 0.1722, 0.7668, 0.8514], ["O", 0.3857, 0.6475, 0.693], ["Mg", 0.7314, 0.9549, 0.7277], ["N", 0.9116, 0.0241, 0.7984], ["N", 0.337, 0.1734, 0.6427], ["O", 0.9914, 0.9958, 0.961], ["Mg", 0.1889, 0.7869, 0.7509], ["O", 0.5012, 0.4947, 0.6416], ["N", 0.9955, 0.1902, 0.9104], ["O", 0.8581, 0.7078, 0.6426], ["N", 0.9669, 0.8707, 0.8521], ["Mg", 0.7117, 0.9695, 0.82], ["Mg", 0.8139, 0.8901, 0.8774], ["Mg", 0.4687, 0.6171, 0.8365], ["O", 0.7161, 0.607, 0.7511], ["O", 0.8658, 0.5964, 0.856], ["Ta", 0.563, 0.143, 0.8388], ["O", 0.8569, 0.8549, 0.9157], ["Ta", 0.2425, 0.4777, 0.7909], ["O", 0.6865, 0.1865, 0.6935], ["O", 0.6861, 0.464, 0.9087], ["N", 0.9958, 0.5082, 0.6404], ["O", 0.5743, 0.915, 0.6992], ["Ta", 0.3587, 0.8083, 0.6837], ["O", 0.2118, 0.0897, 0.8099], ["N", 0.8346, 0.6525, 0.9582], ["O", 0.01, 0.8616, 0.691], ["O", 0.1693, 0.6911, 0.6824], ["O", 0.4817, 0.2001, 0.8052], ["N", 0.735, 0.2477, 0.86], ["Ta", 0.6689, 0.0035, 0.6642], ["Ta", 0.8338, 0.5022, 0.9399], ["Ta", 0.8318, 0.5489, 0.7723], ["N", 0.8675, 0.0612, 0.8534], ["Ta", 0.1769, 0.3547, 0.8787], ["O", 0.9779, 0.6271, 0.907], ["Mg", 0.9978, 0.6719, 0.6661], ["O", 0.5111, 0.6495, 0.9209], ["N", 0.1866, 0.8527, 0.9581], ["Mg", 0.6889, 0.6523, 0.9143], ["Ta", 0.9658, 0.1729, 0.7712], ["O", 0.5631, 0.4789, 0.8343], ["N", 0.6644, 0.3363, 0.6408], ["O", 0.9823, 0.3288, 0.6899], ["O", 0.1016, 0.1701, 0.7468], ["Mg", 0.5076, 0.6534, 0.6624], ["Mg", 0.7009, 0.5162, 0.7137], ["Ta", 0.8429, 0.007, 0.9372], ["Ta", 0.8422, 0.3673, 0.66], ["N", 0.4488, 0.2106, 0.8601], ["Mg", 0.3165, 0.8085, 0.8227], ["O", 0.1699, 0.3537, 0.9622], ["O", 0.687, 0.8689, 0.9608], ["Ta", 0.0035, 0.3264, 0.9399], ["O", 0.6803, 0.6957, 0.8721], ["N", 0.9992, 0.4967, 0.9581], ["O", 0.4903, 0.1059, 0.7512], ["O", 0.1516, 0.8577, 0.6413], ["N", 0.4945, 0.9606, 0.6476], ["O", 0.6886, 0.6781, 0.69], ["Mg", 0.4786, 0.9264, 0.7589], ["O", 0.795, 0.4156, 0.8018], ["Ta", 0.0018, 0.1656, 0.6667], ["Ta", 0.5057, 0.3361, 0.6564], ["Ta", 0.3571, 0.4934, 0.9366], ["O", 0.1542, 0.9097, 0.9029], ["O", 0.4598, 0.4548, 0.9633]]}, "structure_after_r2scan": {"lattice_angstrom": [[9.567, 5.524, 0.0], [-9.567, 5.524, 0.0], [0.0, 0.0, 46.551]], "sites_fractional": [["Ga", 0.0034, 0.5033, 0.601], ["Ga", 0.1669, 0.8356, 0.6015], ["Ga", 0.0028, 0.0028, 0.6031], ["Ga", 0.1668, 0.3346, 0.6042], ["Ga", 0.3367, 0.6705, 0.6046], ["Ga", 0.3332, 0.1664, 0.6014], ["Ga", 0.5004, 0.5025, 0.6009], ["Ga", 0.6695, 0.8363, 0.6034], ["Ga", 0.4982, 0.9952, 0.6065], ["Ga", 0.6704, 0.3342, 0.6006], ["Ga", 0.8381, 0.6712, 0.6031], ["Ga", 0.8356, 0.1676, 0.6032], ["N", 0.172, 0.6717, 0.5889], ["N", 0.3372, 0.0008, 0.5894], ["N", 0.1689, 0.1705, 0.5889], ["N", 0.3326, 0.5009, 0.5897], ["N", 0.5024, 0.8341, 0.5895], ["N", 0.5013, 0.335, 0.5886], ["N", 0.6692, 0.6688, 0.5895], ["N", 0.8357, 0.0017, 0.5889], ["N", 0.665, 0.1627, 0.5896], ["N", 0.8351, 0.5045, 0.5881], ["N", 0.0018, 0.8367, 0.5882], ["N", 0.0016, 0.3336, 0.5886], ["Ga", 0.1682, 0.6677, 0.5471], ["Ga", 0.3349, 0.9999, 0.5473], ["Ga", 0.1665, 0.1675, 0.5471], ["Ga", 0.3322, 0.4999, 0.5474], ["Ga", 0.5002, 0.8337, 0.5477], ["Ga", 0.5, 0.3335, 0.5466], ["Ga", 0.6677, 0.6678, 0.5472], ["Ga", 0.8337, 0.0003, 0.5473], ["Ga", 0.666, 0.1647, 0.5475], ["Ga", 0.8337, 0.5013, 0.5466], ["Ga", 0.0001, 0.834, 0.5468], ["Ga", 0.0002, 0.3327, 0.547], ["N", 0.0, 0.5, 0.5332], ["N", 0.1667, 0.8333, 0.5332], ["N", 0.0, 0.0, 0.5332], ["N", 0.1667, 0.3333, 0.5332], ["N", 0.3333, 0.6667, 0.5332], ["N", 0.3333, 0.1667, 0.5332], ["N", 0.5, 0.5, 0.5332], ["N", 0.6667, 0.8333, 0.5332], ["N", 0.5, 0.0, 0.5332], ["N", 0.6667, 0.3333, 0.5332], ["N", 0.8333, 0.6667, 0.5332], ["N", 0.8333, 0.1667, 0.5332], ["Ga", 0.0, 0.5, 0.4911], ["Ga", 0.1667, 0.8333, 0.4911], ["Ga", 0.0, 0.0, 0.4911], ["Ga", 0.1667, 0.3333, 0.4911], ["Ga", 0.3333, 0.6667, 0.4911], ["Ga", 0.3333, 0.1667, 0.4911], ["Ga", 0.5, 0.5, 0.4911], ["Ga", 0.6667, 0.8333, 0.4911], ["Ga", 0.5, 0.0, 0.4911], ["Ga", 0.6667, 0.3333, 0.4911], ["Ga", 0.8333, 0.6667, 0.4911], ["Ga", 0.8333, 0.1667, 0.4911], ["N", 0.1667, 0.6667, 0.4774], ["N", 0.3333, 1.0, 0.4774], ["N", 0.1667, 0.1667, 0.4774], ["N", 0.3333, 0.5, 0.4774], ["N", 0.5, 0.8333, 0.4774], ["N", 0.5, 0.3333, 0.4774], ["N", 0.6667, 0.6667, 0.4774], ["N", 0.8333, 1.0, 0.4774], ["N", 0.6667, 0.1667, 0.4774], ["N", 0.8333, 0.5, 0.4774], ["N", 0.0, 0.8333, 0.4774], ["N", 1.0, 0.3333, 0.4774], ["Ga", 0.1667, 0.6667, 0.4354], ["Ga", 0.3333, 1.0, 0.4354], ["Ga", 0.1667, 0.1667, 0.4354], ["Ga", 0.3333, 0.5, 0.4354], ["Ga", 0.5, 0.8333, 0.4354], ["Ga", 0.5, 0.3333, 0.4354], ["Ga", 0.6667, 0.6667, 0.4354], ["Ga", 0.8333, 1.0, 0.4354], ["Ga", 0.6667, 0.1667, 0.4354], ["Ga", 0.8333, 0.5, 0.4354], ["Ga", 0.0, 0.8333, 0.4354], ["Ga", 1.0, 0.3333, 0.4354], ["N", 0.0, 0.5, 0.4216], ["N", 0.1667, 0.8333, 0.4216], ["N", 0.0, 0.0, 0.4216], ["N", 0.1667, 0.3333, 0.4216], ["N", 0.3333, 0.6667, 0.4216], ["N", 0.3333, 0.1667, 0.4216], ["N", 0.5, 0.5, 0.4216], ["N", 0.6667, 0.8333, 0.4216], ["N", 0.5, 0.0, 0.4216], ["N", 0.6667, 0.3333, 0.4216], ["N", 0.8333, 0.6667, 0.4216], ["N", 0.8333, 0.1667, 0.4216], ["Ga", 0.0, 0.5, 0.3796], ["Ga", 0.1667, 0.8333, 0.3796], ["Ga", 0.0, 0.0, 0.3796], ["Ga", 0.1667, 0.3333, 0.3796], ["Ga", 0.3333, 0.6667, 0.3796], ["Ga", 0.3333, 0.1667, 0.3796], ["Ga", 0.5, 0.5, 0.3796], ["Ga", 0.6667, 0.8333, 0.3796], ["Ga", 0.5, 0.0, 0.3796], ["Ga", 0.6667, 0.3333, 0.3796], ["Ga", 0.8333, 0.6667, 0.3796], ["Ga", 0.8333, 0.1667, 0.3796], ["N", 0.1667, 0.6667, 0.3658], ["N", 0.3333, 1.0, 0.3658], ["N", 0.1667, 0.1667, 0.3658], ["N", 0.3333, 0.5, 0.3658], ["N", 0.5, 0.8333, 0.3658], ["N", 0.5, 0.3333, 0.3658], ["N", 0.6667, 0.6667, 0.3658], ["N", 0.8333, 1.0, 0.3658], ["N", 0.6667, 0.1667, 0.3658], ["N", 0.8333, 0.5, 0.3658], ["N", 0.0, 0.8333, 0.3658], ["N", 1.0, 0.3333, 0.3658], ["H", 0.3333, 1.0, 0.3439], ["H", 0.1667, 0.1667, 0.3439], ["H", 0.3333, 0.5, 0.3439], ["H", 0.5, 0.8333, 0.3439], ["H", 0.6667, 0.6667, 0.3439], ["H", 0.6667, 0.1667, 0.3439], ["H", 0.8333, 0.5, 0.3439], ["H", 0.0, 0.8333, 0.3439], ["H", 1.0, 0.3333, 0.3439], ["Ga", 0.9973, 0.4992, 0.9987], ["Ga", 0.1647, 0.8329, 0.9972], ["Ga", 0.9961, 0.9962, 0.999], ["Ga", 0.1633, 0.3347, 0.0012], ["Ga", 0.3296, 0.6627, 0.0001], ["Ga", 0.3333, 0.166, 0.0065], ["Ga", 0.4955, 0.4964, 0.0013], ["Ga", 0.6668, 0.8349, 0.9996], ["Ga", 0.4976, 0.9945, 0.9976], ["Ga", 0.6691, 0.3312, 0.0006], ["Ga", 0.8293, 0.6642, 0.999], ["Ga", 0.8333, 0.1647, 0.0005], ["N", 0.1648, 0.667, 0.0129], ["N", 0.3333, 0.9983, 0.0132], ["N", 0.1647, 0.1656, 0.013], ["N", 0.3303, 0.4982, 0.015], ["N", 0.4974, 0.8303, 0.0132], ["N", 0.5019, 0.3321, 0.0143], ["N", 0.6627, 0.6654, 0.0131], ["N", 0.8333, 0.9984, 0.0144], ["N", 0.6631, 0.161, 0.0133], ["N", 0.832, 0.4993, 0.0143], ["N", 0.9987, 0.8316, 0.0131], ["N", 0.9973, 0.3335, 0.0146], ["Ga", 0.1659, 0.6664, 0.055], ["Ga", 0.3334, 0.9974, 0.0558], ["Ga", 0.1644, 0.1663, 0.0562], ["Ga", 0.3328, 0.5005, 0.0562], ["Ga", 0.4998, 0.833, 0.0552], ["Ga", 0.5021, 0.3347, 0.0567], ["Ga", 0.667, 0.6674, 0.0553], ["Ga", 0.8332, 0.9998, 0.0558], ["Ga", 0.666, 0.1654, 0.0553], ["Ga", 0.8341, 0.5006, 0.0556], ["Ga", 0.9999, 0.8327, 0.055], ["Ga", 0.9991, 0.334, 0.0559], ["N", 0.0, 0.5, 0.0695], ["N", 0.1667, 0.8333, 0.0695], ["N", 0.0, 0.0, 0.0695], ["N", 0.1667, 0.3333, 0.0695], ["N", 0.3333, 0.6667, 0.0695], ["N", 0.3333, 0.1667, 0.0695], ["N", 0.5, 0.5, 0.0695], ["N", 0.6667, 0.8333, 0.0695], ["N", 0.5, 0.0, 0.0695], ["N", 0.6667, 0.3333, 0.0695], ["N", 0.8333, 0.6667, 0.0695], ["N", 0.8333, 0.1667, 0.0695], ["Ga", 0.0, 0.5, 0.1116], ["Ga", 0.1667, 0.8333, 0.1116], ["Ga", 0.0, 0.0, 0.1116], ["Ga", 0.1667, 0.3333, 0.1116], ["Ga", 0.3333, 0.6667, 0.1116], ["Ga", 0.3333, 0.1667, 0.1116], ["Ga", 0.5, 0.5, 0.1116], ["Ga", 0.6667, 0.8333, 0.1116], ["Ga", 0.5, 0.0, 0.1116], ["Ga", 0.6667, 0.3333, 0.1116], ["Ga", 0.8333, 0.6667, 0.1116], ["Ga", 0.8333, 0.1667, 0.1116], ["N", 0.1667, 0.6667, 0.1253], ["N", 0.3333, 1.0, 0.1253], ["N", 0.1667, 0.1667, 0.1253], ["N", 0.3333, 0.5, 0.1253], ["N", 0.5, 0.8333, 0.1253], ["N", 0.5, 0.3333, 0.1253], ["N", 0.6667, 0.6667, 0.1253], ["N", 0.8333, 1.0, 0.1253], ["N", 0.6667, 0.1667, 0.1253], ["N", 0.8333, 0.5, 0.1253], ["N", 0.0, 0.8333, 0.1253], ["N", 1.0, 0.3333, 0.1253], ["Ga", 0.1667, 0.6667, 0.1674], ["Ga", 0.3333, 1.0, 0.1674], ["Ga", 0.1667, 0.1667, 0.1674], ["Ga", 0.3333, 0.5, 0.1674], ["Ga", 0.5, 0.8333, 0.1674], ["Ga", 0.5, 0.3333, 0.1674], ["Ga", 0.6667, 0.6667, 0.1674], ["Ga", 0.8333, 1.0, 0.1674], ["Ga", 0.6667, 0.1667, 0.1674], ["Ga", 0.8333, 0.5, 0.1674], ["Ga", 0.0, 0.8333, 0.1674], ["Ga", 1.0, 0.3333, 0.1674], ["N", 0.0, 0.5, 0.1811], ["N", 0.1667, 0.8333, 0.1811], ["N", 0.0, 0.0, 0.1811], ["N", 0.1667, 0.3333, 0.1811], ["N", 0.3333, 0.6667, 0.1811], ["N", 0.3333, 0.1667, 0.1811], ["N", 0.5, 0.5, 0.1811], ["N", 0.6667, 0.8333, 0.1811], ["N", 0.5, 0.0, 0.1811], ["N", 0.6667, 0.3333, 0.1811], ["N", 0.8333, 0.6667, 0.1811], ["N", 0.8333, 0.1667, 0.1811], ["Ga", 0.0, 0.5, 0.2232], ["Ga", 0.1667, 0.8333, 0.2232], ["Ga", 0.0, 0.0, 0.2232], ["Ga", 0.1667, 0.3333, 0.2232], ["Ga", 0.3333, 0.6667, 0.2232], ["Ga", 0.3333, 0.1667, 0.2232], ["Ga", 0.5, 0.5, 0.2232], ["Ga", 0.6667, 0.8333, 0.2232], ["Ga", 0.5, 0.0, 0.2232], ["Ga", 0.6667, 0.3333, 0.2232], ["Ga", 0.8333, 0.6667, 0.2232], ["Ga", 0.8333, 0.1667, 0.2232], ["N", 0.1667, 0.6667, 0.2369], ["N", 0.3333, 1.0, 0.2369], ["N", 0.1667, 0.1667, 0.2369], ["N", 0.3333, 0.5, 0.2369], ["N", 0.5, 0.8333, 0.2369], ["N", 0.5, 0.3333, 0.2369], ["N", 0.6667, 0.6667, 0.2369], ["N", 0.8333, 1.0, 0.2369], ["N", 0.6667, 0.1667, 0.2369], ["N", 0.8333, 0.5, 0.2369], ["N", 0.0, 0.8333, 0.2369], ["N", 1.0, 0.3333, 0.2369], ["H", 0.3333, 1.0, 0.2588], ["H", 0.1667, 0.1667, 0.2588], ["H", 0.3333, 0.5, 0.2588], ["H", 0.5, 0.8333, 0.2588], ["H", 0.6667, 0.6667, 0.2588], ["H", 0.6667, 0.1667, 0.2588], ["H", 0.8333, 0.5, 0.2588], ["H", 0.0, 0.8333, 0.2588], ["H", 1.0, 0.3333, 0.2588], ["O", 0.3312, 0.6345, 0.8216], ["O", 0.3348, 0.3769, 0.8001], ["N", 0.0516, 0.3531, 0.7953], ["O", 0.4926, 0.9809, 0.958], ["Mg", 0.6384, 0.1563, 0.9376], ["O", 0.3459, 0.6625, 0.6438], ["O", 0.6595, 0.7622, 0.8177], ["N", 0.733, 0.3714, 0.7451], ["N", 0.0161, 0.0198, 0.6437], ["O", 0.4469, 0.1343, 0.9227], ["O", 0.2994, 0.5576, 0.7591], ["Ta", 0.8273, 0.1583, 0.8797], ["Mg", 0.3089, 0.0491, 0.7802], ["O", 0.836, 0.6817, 0.7992], ["Mg", 0.7349, 0.7692, 0.7729], ["N", 0.8395, 0.1722, 0.7466], ["Mg", 0.1641, 0.646, 0.9353], ["Ta", 0.0476, 0.9924, 0.726], ["O", 0.6184, 0.0746, 0.8035], ["Mg", 0.4577, 0.2944, 0.9034], ["O", 0.1573, 0.9445, 0.7471], ["Mg", 0.1732, 0.5151, 0.6649], ["N", 0.8566, 0.4756, 0.6929], ["O", 0.3528, 0.8203, 0.7281], ["Mg", 0.988, 0.8291, 0.9384], ["O", 0.5222, 0.3311, 0.6964], ["O", 0.3351, 0.8045, 0.914], ["O", 0.1502, 0.132, 0.6921], ["O", 0.3318, 0.4319, 0.8574], ["N", 0.8593, 0.0055, 0.6902], ["N", 0.6842, 0.8435, 0.6449], ["O", 0.4407, 0.9521, 0.85], ["O", 0.1497, 0.3324, 0.6447], ["O", 0.3083, 0.3415, 0.9112], ["O", 0.3265, 0.6464, 0.9602], ["O", 0.1694, 0.4764, 0.9145], ["N", 0.8393, 0.1707, 0.6451], ["Mg", 0.9058, 0.3498, 0.8254], ["Ta", 0.0185, 0.7485, 0.8734], ["Ta", 0.7349, 0.643, 0.8345], ["N", 0.7022, 0.0079, 0.9072], ["Ta", 0.8253, 0.3085, 0.7205], ["O", 0.3035, 0.8653, 0.7877], ["O", 0.874, 0.9007, 0.7428], ["Mg", 0.4408, 0.6982, 0.7352], ["N", 0.1542, 0.1772, 0.8571], ["O", 0.0171, 0.3449, 0.862], ["O", 0.0103, 0.6177, 0.759], ["Ta", 0.0169, 0.0269, 0.8312], ["Ta", 0.302, 0.9437, 0.926], ["O", 0.3258, 0.9925, 0.6896], ["O", 0.683, 0.3312, 0.9611], ["O", 0.828, 0.3218, 0.9128], ["O", 0.6001, 0.8397, 0.7587], ["Ta", 0.3508, 0.2693, 0.8341], ["Ta", 0.8278, 0.8289, 0.6687], ["Mg", 0.7447, 0.3972, 0.8786], ["Mg", 0.4898, 0.1428, 0.7135], ["Mg", 0.5012, 0.8199, 0.9363], ["Mg", 0.6276, 0.2342, 0.7787], ["Ta", 0.1964, 0.0121, 0.6648], ["N", 0.8483, 0.1652, 0.9601], ["O", 0.1379, 0.727, 0.8515], ["O", 0.3859, 0.6443, 0.695], ["Mg", 0.7374, 0.9637, 0.7287], ["N", 0.9129, 0.03, 0.797], ["N", 0.3417, 0.1706, 0.643], ["O", 0.9806, 0.9864, 0.9597], ["Mg", 0.1902, 0.7807, 0.7527], ["O", 0.5026, 0.4918, 0.6422], ["N", 0.9876, 0.1864, 0.9092], ["O", 0.862, 0.7068, 0.6427], ["N", 0.942, 0.8475, 0.8509], ["Mg", 0.7158, 0.9679, 0.8145], ["Mg", 0.7901, 0.8771, 0.8759], ["Mg", 0.4794, 0.6194, 0.8438], ["O", 0.7203, 0.6039, 0.7505], ["O", 0.8413, 0.5778, 0.8587], ["Ta", 0.5403, 0.1333, 0.8389], ["O", 0.841, 0.8447, 0.914], ["Ta", 0.2521, 0.4851, 0.7947], ["O", 0.6849, 0.1777, 0.6956], ["O", 0.6632, 0.4571, 0.9099], ["N", 0.9994, 0.5086, 0.6408], ["O", 0.5785, 0.9056, 0.6991], ["Ta", 0.3606, 0.8074, 0.6867], ["O", 0.1992, 0.0865, 0.8124], ["N", 0.8207, 0.6459, 0.9589], ["O", 0.0145, 0.8597, 0.691], ["O", 0.1722, 0.6883, 0.6836], ["O", 0.4624, 0.2004, 0.8075], ["N", 0.7292, 0.2341, 0.8557], ["Ta", 0.6702, 0.0036, 0.6647], ["Ta", 0.8193, 0.4992, 0.9394], ["Ta", 0.8305, 0.539, 0.7713], ["N", 0.8523, 0.0483, 0.8518], ["Ta", 0.1623, 0.3243, 0.8797], ["O", 0.9653, 0.6355, 0.9101], ["Mg", 0.0016, 0.6721, 0.6671], ["O", 0.4913, 0.6417, 0.92], ["N", 0.176, 0.8489, 0.9571], ["Mg", 0.6671, 0.6441, 0.9118], ["Ta", 0.9828, 0.1861, 0.7712], ["O", 0.5669, 0.4809, 0.8304], ["N", 0.6697, 0.3363, 0.6417], ["O", 0.9842, 0.3244, 0.6898], ["O", 0.1102, 0.1688, 0.7466], ["Mg", 0.5101, 0.6533, 0.6636], ["Mg", 0.7004, 0.5139, 0.7128], ["Ta", 0.8323, 0.0008, 0.9357], ["Ta", 0.8493, 0.3659, 0.6604], ["N", 0.4578, 0.2336, 0.8618], ["Mg", 0.2999, 0.7968, 0.8261], ["O", 0.153, 0.3516, 0.9619], ["O", 0.6776, 0.8642, 0.96], ["Ta", 0.9869, 0.324, 0.9381], ["O", 0.6507, 0.6837, 0.8701], ["N", 0.9858, 0.4909, 0.9577], ["O", 0.4759, 0.1021, 0.7535], ["O", 0.1565, 0.857, 0.6414], ["N", 0.5002, 0.9641, 0.6478], ["O", 0.6926, 0.6747, 0.6896], ["Mg", 0.4888, 0.9394, 0.768], ["O", 0.791, 0.4049, 0.8016], ["Ta", 0.0079, 0.1652, 0.6677], ["Ta", 0.5089, 0.3339, 0.657], ["Ta", 0.3387, 0.4898, 0.9376], ["O", 0.1458, 0.9039, 0.9004], ["O", 0.4441, 0.4511, 0.9637]]}, "definitions": "The barrier for holes is the channel's valence edge less the insulator's, and that for electrons is the insulator's conduction edge less the channel's. By our own rule, the glass's valence edge passes over one filled level for every 20 anions, which in oxides usually puts it 0.2 to 0.7 eV under the highest, and with nitrogen can put it further. Its conduction edge passes over up to as many empty levels that are spread over fewer than ten atoms.", "run_times": ["r²SCAN and HSE06 on the channel's crystal (4 atoms): 11 s on 16 vCPUs (Intel Xeon).", "melt, quench and vibrations of the glass with PET-MAD, 6 runs (111 atoms): 2,278 to 2,385 s each on 4 vCPUs (AMD EPYC).", "r²SCAN relaxation of the glass in the DFT code, 6 runs (111 atoms): 126 to 722 s each on 16 vCPUs (AMD EPYC, Intel Xeon).", "levels of the glass in the DFT code, once with HSE06 and twice with dielectric-dependent PBE0, 6 runs (111 atoms): 217 to 468 s each on 16 vCPUs (AMD EPYC, Intel Xeon).", "melt and quench of the insulator on the channel with PET-MAD, 10 runs (297 atoms): 1,344 to 1,800 s each on 16 vCPUs (AMD EPYC, Intel Xeon).", "r²SCAN relaxation of the stack in the DFT code, 10 runs (387 atoms): 414 to 1,627 s each on 16 vCPUs (AMD EPYC, Intel Xeon)."]}